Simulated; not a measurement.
{"formula": "CdCl2", "space_group": "R-3m", "property": "relaxed structure and ground state", "method": {"name": "r²SCAN+D4", "program": "dft", "in_general": "The crystal is relaxed with density functional theory in a plane-wave PAW code, using r²SCAN+D4, with spin. That is r²SCAN, a meta-GGA functional, with the D4 correction for dispersion forces. DFT starts from a learned potential's guess (PET-MAD or PET-OMat) where that lies near the starting structure, and from the starting structure too where the guess goes far. A few collinear magnetic orders are tried wherever a moment survives, and the relaxation keeps the starting symmetry unless such an order lowers it. All this is at 0 K, for perfectly ordered crystals, without zero-point energy, spin–orbit coupling or a Hubbard U. D4 adds an attraction between pairs of atoms, whose strength goes by their elements, their numbers of neighbours and their estimated charges, and a term for triples. For many elements the pairs' strength can change abruptly with the number of neighbours, which put steps of up to 40 meV per atom in the energies of their measured crystals as we scaled the cells. Such steps turned up with Be, Na, Mg, K, Ca, Cr, Mn, Fe, Co, Ni, Rb, Sr, Tc, Ru, Pd, In, Sn, Cs, Ba, Eu, Re, Os, Tl and Pb, though seldom with some of them. Smaller ones, of up to about 7 meV per atom, also turned up with some of the other elements, most often Mo and W."}, "structure": {"cell": {"a": 3.845, "c": 17.636}, "sites": [["Cd", "3a", 0, 0, 0], ["Cl", "6c", 0, 0, 0.2522]], "relaxed_in": "r²SCAN+D4", "starting_structure": "a measured one from the Crystallography Open Database", "before_relaxation": {"space_group": "R-3m", "cell": {"a": 3.853, "c": 17.458}, "sites": [["Cd", "3a", 0, 0, 0], ["Cl", "6c", 0, 0, 0.25]]}}, "values": {"volume_Å3_per_atom": 25.09, "density_g_per_cm3": 4.04, "formation_energy_eV_per_atom": -1.42, "band_gap_eV": 4.17, "least_direct_gap_eV": 4.37, "magnetic_order": "none"}, "measured": ["Measured at an unlisted temperature: a = 3.853 Å and c = 17.458 Å (Zeitschrift für Kristallographie 74, 546, 1930; COD 1011332). Cells that old were often given in kX units, and so may be 0.2% too short. The relaxed volume is 0.6% larger. In the measured cell, the relaxed fractional coordinates put every atom within 0.04 Å of its measured place."], "notes_on_the_results": {"notes": ["Relaxed CdCl₂: space group R-3m, 3 atoms in the primitive cell, 25.09 Å³ per atom, 4.04 g/cm³", "Neighbours: Cd has 6 Cl at 2.64 Å [CdCl₆ octahedron, angles 87 to 93°]. Cl has 3 Cd at 2.64 Å. The shortest Cd–Cd distance is 3.85 Å.", "The strongest bonds, judged by their lengths, form layers, and the shortest contact between those is Cl–Cl at 3.74 Å.", "Formation energy: −1.420 eV per atom, from hcp Cd (space group P6_3/mmc) and Cl₂ molecules.", "Magnetism: no moments survive from a start with parallel spins.", "Band gap (r²SCAN+D4): 4.17 eV, indirect, from the zone-boundary point k = (0, 0.5, 1) to Γ. The least direct gap is 4.37 eV, at Γ. Here k is in the reciprocal axes of the conventional cell."]}, "run_times": {"this_calculation": ["r²SCAN+D4 single point (3 atoms, 108 k-points, spin-polarised): 6 s on 4 vCPUs (AMD EPYC).", "r²SCAN+D4 relaxation, 2 runs (3 atoms): 7 s (500 k-points, 2 steps) and 14 s (108 k-points, 9 steps) on 4 vCPUs (AMD EPYC).", "r²SCAN+D4 single point with band energies, 2 runs (3 atoms, 108 k-points): 1 s (bands at 9 k-points) and 2 s (bands at 98 k-points) on 4 vCPUs (AMD EPYC).", "Together these used 2.0 vCPU-minutes."]}}